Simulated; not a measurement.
{"formula": "Y2Ti2O7", "space_group": "Fd-3m", "property": "the elastic constants, and the bulk, shear and Young's moduli", "method": {"name": "small strains, starting from the crystal as relaxed in RPBE", "program": "our DFT code", "run_in": "RPBE", "as_run": ["Our DFT code strained the relaxed crystal, in RPBE."], "in_general": "The cell is strained slightly along each independent direction, its atoms are relaxed, and the elastic constants are read from the stresses, in the ground state's own method and magnetic order. The moduli are Hill's means for a dense polycrystal at 0 K. They say how a perfect crystal gives at first, and nothing of when it yields or breaks. Our DFT code, VASP or ABINIT gives the forces and stresses, and our own scripts fit the constants to them. Outside our DFT code they also relax the atoms, and they correct VASP's stress for its cutoff."}, "notes": ["Our DFT code strained the relaxed crystal, in RPBE."], "structure": {"origin_choice": 2, "cell": {"a": 10.239}, "sites": [["Y", "16c", 0, 0, 0], ["Ti", "16d", 0.5, 0.5, 0.5], ["O", "8a", 0.125, 0.125, 0.125], ["O", "48f", 0.4206, 0.125, 0.125]], "relaxed_in": "RPBE", "starting_structure": "a measured one from the Crystallography Open Database"}, "values": {"bulk_modulus_in_GPa": 173, "shear_modulus_in_GPa": 93, "Young's_modulus_in_GPa": 237}, "notes_on_the_results": {"notes": ["Elastic constants in GPa (atoms relaxed under strains of about 1%): C₁₁ = 316, C₁₂ = 102, C₄₄ = 84.7.", "A polycrystal, by Hill's mean: bulk modulus 173 GPa, shear modulus 93.0 GPa, Young's modulus 237 GPa, Poisson's ratio 0.27."]}, "run_times": {"this_calculation": ["Our DFT code, RPBE relaxation in a fixed cell for the elastic constants (22 atoms, 4×4×4 k-mesh, 5 steps): 22 s on 16 vCPUs (AMD EPYC).", "Our DFT code, RPBE relaxation in a fixed cell for the elastic constants (22 atoms, 4×4×4 k-mesh, 5 steps): 50 s on 4 vCPUs (Intel Xeon).", "Together these used 9.2 vCPU-minutes."]}}